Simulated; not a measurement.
{"material": "amorphous SiO₂/largely crystalline HfO₂ with an oxide layer of 75% Ti and 25% Sn", "family": "dipole layers between amorphous silica and largely crystalline hafnia", "design": {"dopant": "Sn", "codopant": "Ti", "share": 75}, "added_cations_1e14_per_cm2": {"Sn": 1.81, "Ti": 5.44}, "method": "Learned potentials made this structure. NEP89 quenched the two films, and PET-MAD relaxed them, and then, with every mass set to 25 u, melted the middle of the stack at 5000 K, held it at 3200 K for 4.5 ps, cooled it to 1400 K in 9 ps and then to 100 K, and relaxed it. r²SCAN at 500 eV (PAW, Γ point, dipole correction) then relaxed it for up to 12 steps, towards 0.12 eV/Å. Atoms tagged 0 stayed where the potentials put them, and those tagged 2 moved as one body. The undoped stacks' and crystalline oxides' values were calculated beforehand in the DFT code, with the same PAW files. A threshold shift is the vacuum step of a blank, which is the same stack with a layer of HfO₂, less this stack's.", "check_against_measurements": "This method missed its check: for six elements, differences between mean shifts were 0.32 V off, where 0.25 was allowed and predicting no change gives 0.44. That supports a large change's direction, and not its size. The other quantities are unchecked. No measured shift was compared for Sn. Measured with Ti alone, in other stacks: about +0.25 V for 1 nm of its oxide (Maeng et al., Applied Physics Letters 96, 082905, 2010).", "limits": "There is no silicon channel, gate metal or fixed charge, and the layer was put at the interface by hand. The potentials have no explicit long-range electrostatics. PET-MAD's energies favour large dipoles more than r²SCAN's do, so it probably exaggerates differences between layers. The slab's free faces can set its gap. The melt's height is fixed by an assumed volume for each oxide, which the added thickness mostly repeats.", "note": "This is one small glass. Its step scatters from glass to glass by 0.6 to 1.2 V, depending on the layer, so only the mean of many is a prediction. A state's shares are as the DFT code divides it among the atoms, and another division would give other shares.", "zero_of_the_shifts": "The blank only adds HfO₂ to HfO₂, which should shift nothing, yet its vacuum step lies 0.26 ± 0.05 V from that of the stack with no layer, for an unknown cause. So the zero of these shifts is unsure by about that much, and those from the blank were mostly more negative than the measured ones. This layer's mean shift is negative from the blank and positive from the stack with no layer, so the calculation doesn't show which way it moves a threshold.", "threshold_shift_of_all_cells_V": {"mean": -0.15, "standard_error": 0.065, "cells": 123, "mean_from_the_stack_with_no_layer": 0.126}, "r2SCAN": {"vacuum_step_hafnia_less_silica_eV": -1.305, "slab_gap_eV": 3.24, "highest_filled_state_shares": {"Si": 0.0, "O": 0.94, "Hf": 0.03, "Ti": 0.02, "Sn": 0.0}, "lowest_empty_state_shares": {"Si": 0.0, "O": 0.35, "Hf": 0.04, "Ti": 0.46, "Sn": 0.15}, "threshold_shift_V": -0.235, "largest_force_left_eV_per_angstrom": 0.114, "dopants": {"Sn": {"effective_coordination_number": 4.88, "oxygen_bond_angstrom": 2.037, "share_of_its_oxygens_on_Si": 0.22, "share_of_its_oxygens_on_Hf": 0.67}, "Ti": {"effective_coordination_number": 4.32, "oxygen_bond_angstrom": 1.877, "share_of_its_oxygens_on_Si": 0.28, "share_of_its_oxygens_on_Hf": 0.6}}, "Si_O_Si_bridges": 43, "oxygens_on_one_Si": 10, "O_O_bonds": 0}, "structure_from_the_learned_potentials": {"cell_angstrom": [10.5, 10.5, 30.0], "elements": "Si O Si O O O O Si Si Si O Si Si O O O O O Si O O O Si Si O O Si O O Si Si O Si O O O O O Si O O Si O O O O O Si Si O O O O Si Si O O O O O O Si Si O O O O Si O Si O O O Hf Hf O Hf Hf O Hf Hf O O O O O O O O O Hf Hf Hf O O O O O O O Hf Hf Hf Hf O O O O Hf O O O Hf O O Hf O O O O O Hf O O O O O Hf O O O O Hf O Hf Hf Hf Hf O O O O O Hf Ti O Ti O Ti O O O O Ti Ti O Sn O Sn O O O O O O Ti O O", "tags": "111110010000110110011101010101100001001110000101001011000001110010111011222111211211211111222111121211121212111112122212112122121112111112111221111111111111111111111111", "positions_angstrom": [[6.541, 6.263, 10.211], [6.292, 9.797, 12.298], [1.74, 5.658, 12.172], [0.582, 0.359, 12.658], [6.97, 0.669, 9.745], [4.228, 0.771, 6.439], [3.615, 0.023, 8.793], [0.075, 5.057, 9.92], [8.544, 1.323, 6.554], [1.654, 8.799, 7.059], [7.317, 7.693, 6.536], [6.32, 3.353, 6.591], [8.542, 4.378, 14.147], [7.142, 3.051, 10.634], [10.498, 6.438, 8.98], [8.837, 3.776, 12.65], [9.219, 4.216, 9.963], [3.289, 8.769, 6.89], [4.272, 9.977, 7.408], [6.291, 7.724, 10.837], [9.394, 8.77, 12.942], [7.454, 5.541, 11.318], [1.027, 1.058, 6.27], [6.245, 2.129, 9.659], [3.034, 5.487, 8.456], [4.795, 2.245, 10.481], [7.544, 6.204, 7.178], [4.46, 7.946, 12.75], [8.376, 9.32, 8.419], [4.459, 2.412, 12.091], [8.184, 4.1, 11.203], [3.107, 3.1, 7.565], [0.102, 6.146, 7.4], [7.594, 2.522, 6.006], [7.888, 10.376, 6.139], [9.131, 3.414, 15.341], [9.104, 5.886, 6.871], [1.35, 9.315, 8.6], [1.987, 0.55, 11.88], [9.366, 10.44, 10.696], [0.318, 5.531, 11.433], [2.081, 4.222, 8.1], [1.308, 1.248, 7.876], [0.946, 4.78, 7.093], [2.177, 1.953, 5.492], [4.357, 3.832, 12.881], [8.712, 1.345, 8.199], [3.152, 8.112, 11.757], [7.343, 9.203, 7.139], [6.665, 4.953, 6.598], [5.386, 2.488, 15.63], [1.139, 9.95, 6.012], [2.78, 9.648, 11.757], [3.615, 5.91, 9.914], [8.544, 0.18, 9.323], [5.803, 9.532, 7.531], [6.145, 2.661, 8.069], [0.892, 7.412, 6.75], [7.179, 6.339, 8.757], [8.449, 0.699, 13.167], [1.196, 3.967, 9.437], [9.547, 10.324, 12.368], [2.012, 0.276, 8.987], [4.918, 3.121, 5.754], [2.868, 5.148, 11.141], [10.025, 1.533, 5.91], [1.623, 0.955, 10.363], [6.039, 8.228, 12.342], [5.152, 5.472, 10.009], [3.613, 2.255, 6.265], [3.461, 7.506, 10.271], [1.95, 7.258, 12.404], [2.171, 9.66, 22.659], [9.177, 7.989, 23.79], [0.438, 5.552, 22.181], [0.469, 6.405, 20.336], [9.205, 2.601, 21.536], [5.788, 2.829, 17.656], [9.187, 4.563, 22.687], [3.988, 5.777, 18.195], [5.692, 8.055, 20.098], [7.428, 6.744, 23.917], [5.826, 6.954, 18.427], [7.421, 9.03, 20.639], [5.676, 1.597, 23.364], [7.924, 7.106, 16.421], [5.671, 9.837, 18.977], [3.751, 6.398, 20.143], [5.474, 10.329, 14.931], [3.78, 4.406, 16.516], [3.918, 0.261, 23.196], [7.42, 0.261, 23.208], [5.675, 7.997, 23.783], [2.38, 9.709, 18.641], [3.923, 3.638, 21.171], [3.876, 8.98, 20.504], [2.608, 2.028, 15.478], [3.93, 9.183, 24.5], [7.596, 1.746, 17.649], [9.178, 1.593, 23.38], [0.515, 0.583, 19.109], [1.786, 8.724, 16.834], [3.944, 0.36, 19.438], [3.938, 5.556, 22.18], [1.775, 7.124, 18.241], [2.177, 1.597, 23.362], [7.604, 6.358, 20.172], [2.166, 7.09, 21.983], [7.549, 5.904, 18.036], [3.958, 1.109, 21.362], [7.463, 3.639, 21.13], [0.012, 7.808, 15.832], [2.156, 2.627, 21.515], [5.688, 4.569, 22.677], [2.186, 1.655, 19.556], [0.417, 0.259, 23.207], [5.668, 7.089, 21.977], [3.928, 6.742, 23.92], [4.864, 6.284, 14.923], [0.423, 9.179, 24.508], [5.722, 1.855, 19.566], [5.073, 4.282, 14.662], [7.417, 9.182, 24.508], [5.369, 4.459, 18.711], [2.187, 4.567, 22.678], [0.428, 6.738, 23.926], [7.394, 1.133, 21.391], [7.443, 5.553, 22.179], [0.415, 3.682, 21.02], [9.232, 4.429, 18.393], [0.278, 2.3, 17.513], [5.677, 9.662, 22.648], [7.377, 0.438, 19.436], [8.446, 9.438, 18.475], [0.462, 5.476, 18.568], [9.096, 8.009, 20.149], [5.688, 2.693, 21.57], [2.174, 7.992, 23.788], [2.333, 7.433, 15.104], [7.24, 4.18, 16.998], [0.491, 1.13, 21.392], [9.181, 7.086, 21.982], [9.171, 9.656, 22.662], [2.121, 8.022, 20.105], [9.048, 8.626, 16.947], [9.428, 7.05, 18.354], [8.539, 7.857, 14.327], [8.357, 9.338, 15.384], [4.134, 7.83, 15.286], [9.242, 1.447, 19.663], [5.722, 1.784, 12.906], [3.1, 9.803, 15.782], [1.661, 4.98, 13.627], [6.634, 0.45, 13.622], [4.062, 0.924, 15.769], [9.33, 5.888, 14.245], [0.772, 6.15, 14.954], [3.052, 1.63, 12.436], [2.028, 3.283, 16.882], [0.814, 4.937, 16.498], [4.209, 1.315, 17.565], [0.336, 9.132, 20.151], [2.219, 4.425, 18.607], [6.963, 4.582, 14.261], [3.918, 7.607, 17.032], [8.929, 3.018, 17.146], [0.187, 9.853, 17.36], [6.946, 7.591, 13.521]]}, "structure_after_r2SCAN": {"cell_angstrom": [10.5, 10.5, 30.0], "elements": "Si O Si O O O O Si Si Si O Si Si O O O O O Si O O O Si Si O O Si O O Si Si O Si O O O O O Si O O Si O O O O O Si Si O O O O Si Si O O O O O O Si Si O O O O Si O Si O O O Hf Hf O Hf Hf O Hf Hf O O O O O O O O O Hf Hf Hf O O O O O O O Hf Hf Hf Hf O O O O Hf O O O Hf O O Hf O O O O O Hf O O O O O Hf O O O O Hf O Hf Hf Hf Hf O O O O O Hf Ti O Ti O Ti O O O O Ti Ti O Sn O Sn O O O O O O Ti O O", "tags": "111110010000110110011101010101100001001110000101001011000001110010111011222111211211211111222111121211121212111112122212112122121112111112111221111111111111111111111111", "positions_angstrom": [[6.57, 6.248, 10.213], [6.425, 9.838, 12.207], [1.781, 5.694, 12.096], [0.626, 0.34, 12.653], [6.968, 0.653, 9.731], [4.228, 0.771, 6.439], [3.615, 0.023, 8.793], [0.084, 5.055, 9.899], [8.544, 1.323, 6.554], [1.654, 8.799, 7.059], [7.317, 7.693, 6.536], [6.32, 3.353, 6.591], [8.806, 4.465, 14.012], [7.184, 3.0, 10.656], [10.498, 6.438, 8.98], [9.016, 3.787, 12.537], [9.22, 4.227, 9.876], [3.289, 8.769, 6.89], [4.272, 9.977, 7.408], [6.355, 7.712, 10.832], [9.398, 8.778, 12.864], [7.481, 5.502, 11.301], [1.027, 1.058, 6.27], [6.266, 2.122, 9.646], [3.034, 5.487, 8.456], [4.812, 2.258, 10.434], [7.544, 6.204, 7.178], [4.525, 8.017, 12.714], [8.376, 9.32, 8.419], [4.456, 2.447, 12.029], [8.237, 4.078, 11.148], [3.107, 3.1, 7.565], [0.102, 6.146, 7.4], [7.594, 2.522, 6.006], [7.888, 10.376, 6.139], [9.478, 3.522, 15.169], [9.104, 5.886, 6.871], [1.35, 9.315, 8.6], [2.008, 0.592, 11.863], [9.395, 10.462, 10.672], [0.345, 5.546, 11.401], [2.081, 4.222, 8.1], [1.308, 1.248, 7.876], [0.946, 4.78, 7.093], [2.177, 1.953, 5.492], [4.532, 3.899, 12.758], [8.712, 1.345, 8.199], [3.204, 8.171, 11.72], [7.343, 9.203, 7.139], [6.665, 4.953, 6.598], [5.856, 2.539, 15.429], [1.139, 9.95, 6.012], [2.855, 9.714, 11.745], [3.652, 5.94, 9.882], [8.544, 0.18, 9.323], [5.803, 9.532, 7.531], [6.145, 2.661, 8.069], [0.892, 7.412, 6.75], [7.179, 6.339, 8.757], [8.535, 0.766, 13.115], [1.21, 3.961, 9.44], [9.592, 10.321, 12.334], [2.012, 0.276, 8.987], [4.918, 3.121, 5.754], [2.904, 5.167, 11.089], [10.025, 1.533, 5.91], [1.613, 0.962, 10.35], [6.116, 8.288, 12.304], [5.176, 5.48, 9.994], [3.613, 2.255, 6.265], [3.519, 7.541, 10.244], [1.983, 7.306, 12.328], [2.555, 9.925, 22.419], [9.561, 8.254, 23.549], [0.822, 5.817, 21.941], [0.835, 6.686, 20.108], [9.587, 2.874, 21.297], [6.094, 3.082, 17.451], [9.571, 4.828, 22.446], [4.446, 6.054, 17.986], [6.057, 8.338, 19.873], [7.812, 7.009, 23.677], [6.224, 7.291, 18.181], [7.791, 9.281, 20.442], [6.059, 1.862, 23.123], [8.249, 7.171, 16.177], [6.038, 10.121, 18.788], [4.171, 6.647, 19.896], [5.714, 10.258, 14.885], [4.36, 4.36, 16.578], [4.302, 0.526, 22.956], [7.803, 0.526, 22.968], [6.059, 8.262, 23.542], [2.696, 9.976, 18.419], [4.312, 3.916, 20.926], [4.222, 9.234, 20.265], [3.072, 2.391, 15.263], [4.314, 9.448, 24.259], [7.914, 1.921, 17.434], [9.562, 1.858, 23.139], [0.886, 0.863, 18.875], [2.095, 8.931, 16.608], [4.288, 0.592, 19.218], [4.322, 5.82, 21.939], [2.112, 7.362, 18.032], [2.561, 1.862, 23.121], [7.977, 6.587, 19.958], [2.55, 7.355, 21.742], [7.854, 6.043, 17.876], [4.322, 1.381, 21.127], [7.846, 3.902, 20.902], [0.334, 7.993, 15.664], [2.549, 2.904, 21.276], [6.072, 4.834, 22.436], [2.577, 1.951, 19.295], [0.801, 0.524, 22.966], [6.052, 7.354, 21.737], [4.311, 7.007, 23.68], [5.045, 6.272, 14.947], [0.807, 9.444, 24.268], [6.062, 2.153, 19.332], [5.348, 4.287, 14.515], [7.801, 9.447, 24.268], [5.983, 4.854, 18.491], [2.571, 4.832, 22.438], [0.812, 7.003, 23.686], [7.761, 1.405, 21.152], [7.827, 5.818, 21.939], [0.797, 3.968, 20.75], [9.598, 4.632, 18.198], [0.693, 2.471, 17.354], [6.06, 9.927, 22.407], [7.74, 0.701, 19.205], [8.78, 9.661, 18.278], [0.832, 5.68, 18.384], [9.454, 8.254, 19.908], [6.072, 2.96, 21.344], [2.558, 8.257, 23.548], [2.645, 7.571, 14.955], [7.639, 4.317, 16.78], [0.88, 1.412, 21.144], [9.564, 7.351, 21.741], [9.555, 9.921, 22.422], [2.446, 8.286, 19.862], [9.41, 8.83, 16.776], [9.76, 7.265, 18.123], [8.579, 7.851, 14.313], [8.563, 9.426, 15.276], [4.459, 7.914, 15.095], [9.606, 1.725, 19.42], [5.597, 1.691, 12.904], [3.261, 10.097, 15.518], [1.802, 5.04, 13.556], [6.741, 0.488, 13.553], [4.368, 1.077, 15.562], [9.566, 5.98, 14.108], [1.02, 6.324, 14.817], [3.011, 1.749, 12.37], [2.433, 3.439, 16.819], [1.241, 5.118, 16.353], [4.545, 1.486, 17.344], [0.681, 9.389, 19.944], [2.634, 4.711, 18.449], [7.217, 4.677, 14.126], [4.251, 7.928, 16.861], [9.238, 3.196, 16.975], [0.483, 10.046, 17.159], [6.929, 7.663, 13.554]]}, "run_times": ["melt and quench of 2 cells with the learned potential PET-MAD, 64 runs (168 atoms): 2,200 to 5,316 s each on 4 vCPUs (AMD EPYC, Intel Xeon).", "r²SCAN relaxation, 128 runs (168 atoms): 105 to 1,274 s each on 16 vCPUs (AMD EPYC, Intel Xeon).", "HSE06 single point, 4 runs (168 atoms): 670 to 1,073 s each on 16 vCPUs (AMD EPYC, Intel Xeon)."]}